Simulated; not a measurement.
{"material": "amorphous Si₀.₆Zr₀.₄O₂ on Ge", "family": "amorphous insulators on silicon, germanium and other cubic channels", "design": {"channel": "Ge", "host": "Si", "guest": "Zr", "share": 0.4, "nitrogen": 0}, "what": "one periodic stack of amorphous Si₀.₆Zr₀.₄O₂ and Ge(001), with two interfaces", "formula": "Zr18Ge88O106Si27", "method": "A stack is periodic, with two abrupt interfaces on Ge(001), and has no native oxide, interlayer, hydrogen or fixed charge. The insulator has just enough extra anions to take the electrons of the faces' cut bonds. The insulator was melted and quenched between the faces by the learned potential PET-MAD, with every mass set to 25 u, under restraints that keep the channel whole, its back bonds free of anions, the anions apart and the film unpolarised. Then r²SCAN relaxed it for up to about eight steps at one k-point, with the channel's inner planes held, and lined up the two sides by the potentials at their atoms. The insulator's edges are medians over 6 cells of the glass alone, which PET-MAD quenched and r²SCAN relaxed. They are from PBE0 with 1/ε∞ of exact exchange, in one snapshot of PET-MAD's zero-point and 300 K vibrations. The channel's edges are HSE06's at r²SCAN's lattice, with the valence edge raised as spin–orbit coupling raises r²SCAN's. The code is our DFT code, but for the channel's lattice and spin–orbit shift and the glass's ε∞, which are VASP's.", "check_against_measurements": {"summary": "This method failed its check, against internal photoemission from one group on 12 channels and photoemission from seven groups on silicon. Between channels, a change in the insulator's conduction edge over the channel's valence edge was 0.68 eV off (root mean square), where 0.5 was allowed and predicting no change gives 0.70. A change of insulator was 0.69 eV off for electrons, against 0.64, and 0.87 for holes, against 0.92. Without silica, both were about twice as far off as predicting no change. Against internal photoemission, the conduction edges of insulators other than silica lay 0.5 eV too low on silicon, on average, and 0.5 eV too high on germanium. Barriers for holes were 0.7 eV too high on average, and Al₂O₃'s and HfO₂'s on silicon 0.9 to 2.3 eV too high. Nine of the alloy channels weren't compared, SiGe among them. The channel's gap, which the barrier for electrons subtracts, is unchecked, as are the density, the permittivity and the bonds.", "properties": {}}, "caveats": ["The potential feels no long-range field, and it sets where the ions near the interface end up, and so the interface's dipole. Melting eight pairs again in r²SCAN moved their mean barriers by up to 0.7 eV, and the standard errors leave that out.", "A stack has a gap if r²SCAN gives it over 0.3 eV at its one k-point. The others are averaged in, and the mean is unsound if they are the majority.", "By our own rule, a cell is partly crystallised if its cations' strongest Bragg peak is over half a perfect crystal's. Glassy ones have 0.15 to 0.4 of it, and some lie between.", "The hybrid's gaps of these glasses can miss those of real films by about 2 eV either way. Silica's is 9.9 eV against a measured 8.9 (Afanas'ev and Stesmans, 2000)."], "this_stack": {"electron_barrier_ev": 3.938, "hole_barrier_ev": 3.187, "r2scan_gap_at_one_k_point_ev": 0.247}, "mean_of_all_stacks": {"electron_barrier_ev": 3.437, "hole_barrier_ev": 3.695, "percent_with_a_gap": 70.0}, "partly_crystallised": false, "strongest_bragg_peak_of_the_cations": 0.239, "mean_atom_of_the_channel_faces": {"bonds_to_insulator_anions": 1.938, "bonds_to_insulator_cations": 0.0, "bonds_along_the_face": 0.125, "share_with_under_four_bonds": 0.125}, "largest_force_left_ev_angstrom": 0.132, "quench_ps": 13.8, "structure_from_learned_potential": {"lattice_angstrom": [[11.361, 0.0, 0.0], [0.0, 11.361, 0.0], [0.0, 0.0, 33.636]], "sites_fractional": [["Ge", 0.0108, 0.0147, 0.414], ["Ge", 0.1984, 0.2332, 0.4433], ["Ge", 0.9835, 0.533, 0.429], ["Ge", 0.2913, 0.7893, 0.4238], ["Ge", 0.4379, 0.0448, 0.4319], ["Ge", 0.6991, 0.2002, 0.4162], ["Ge", 0.506, 0.496, 0.4363], ["Ge", 0.8117, 0.8149, 0.4212], ["Ge", 0.114, 0.381, 0.3893], ["Ge", 0.3367, 0.1607, 0.3808], ["Ge", 0.1415, 0.8816, 0.3786], ["Ge", 0.3898, 0.626, 0.3859], ["Ge", 0.6068, 0.3764, 0.382], ["Ge", 0.8744, 0.1347, 0.3769], ["Ge", 0.6409, 0.9042, 0.3856], ["Ge", 0.881, 0.6493, 0.3774], ["Ge", 0.0037, 0.2634, 0.339], ["Ge", 0.2562, 0.0081, 0.3368], ["Ge", 0.0127, 0.7594, 0.3363], ["Ge", 0.249, 0.5046, 0.3434], ["Ge", 0.4932, 0.2494, 0.3382], ["Ge", 0.7566, 0.0066, 0.3355], ["Ge", 0.5065, 0.7595, 0.3421], ["Ge", 0.7506, 0.5023, 0.3407], ["Ge", 0.125, 0.125, 0.2955], ["Ge", 0.375, 0.375, 0.2955], ["Ge", 0.125, 0.625, 0.2955], ["Ge", 0.375, 0.875, 0.2955], ["Ge", 0.625, 0.125, 0.2955], ["Ge", 0.875, 0.375, 0.2955], ["Ge", 0.625, 0.625, 0.2955], ["Ge", 0.875, 0.875, 0.2955], ["Ge", 0.0, 0.0, 0.2533], ["Ge", 0.25, 0.25, 0.2533], ["Ge", 0.0, 0.5, 0.2533], ["Ge", 0.25, 0.75, 0.2533], ["Ge", 0.5, 0.0, 0.2533], ["Ge", 0.75, 0.25, 0.2533], ["Ge", 0.5, 0.5, 0.2533], ["Ge", 0.75, 0.75, 0.2533], ["Ge", 0.125, 0.375, 0.2111], ["Ge", 0.375, 0.125, 0.2111], ["Ge", 0.125, 0.875, 0.2111], ["Ge", 0.375, 0.625, 0.2111], ["Ge", 0.625, 0.375, 0.2111], ["Ge", 0.875, 0.125, 0.2111], ["Ge", 0.625, 0.875, 0.2111], ["Ge", 0.875, 0.625, 0.2111], ["Ge", 0.0, 0.25, 0.1689], ["Ge", 0.25, 0.0, 0.1689], ["Ge", 0.0, 0.75, 0.1689], ["Ge", 0.25, 0.5, 0.1689], ["Ge", 0.5, 0.25, 0.1689], ["Ge", 0.75, 0.0, 0.1689], ["Ge", 0.5, 0.75, 0.1689], ["Ge", 0.75, 0.5, 0.1689], ["Ge", 0.125, 0.125, 0.1267], ["Ge", 0.375, 0.375, 0.1267], ["Ge", 0.125, 0.625, 0.1267], ["Ge", 0.375, 0.875, 0.1267], ["Ge", 0.625, 0.125, 0.1267], ["Ge", 0.875, 0.375, 0.1267], ["Ge", 0.625, 0.625, 0.1267], ["Ge", 0.875, 0.875, 0.1267], ["Ge", 0.0062, 0.9974, 0.0818], ["Ge", 0.2597, 0.241, 0.0835], ["Ge", 0.0111, 0.4932, 0.0883], ["Ge", 0.2602, 0.7471, 0.0829], ["Ge", 0.5028, 0.9987, 0.0847], ["Ge", 0.7535, 0.2441, 0.0851], ["Ge", 0.5039, 0.4972, 0.0823], ["Ge", 0.7588, 0.745, 0.0864], ["Ge", 0.1454, 0.3851, 0.0455], ["Ge", 0.3706, 0.1037, 0.0393], ["Ge", 0.1414, 0.8751, 0.0395], ["Ge", 0.3826, 0.6224, 0.0383], ["Ge", 0.6303, 0.3657, 0.0418], ["Ge", 0.8849, 0.1305, 0.0407], ["Ge", 0.6429, 0.8777, 0.0474], ["Ge", 0.8839, 0.6139, 0.0486], ["Ge", 0.9716, 0.308, 0.0098], ["Ge", 0.2145, 0.0085, 0.9809], ["Ge", 0.0342, 0.7081, 0.0082], ["Ge", 0.2516, 0.5162, 0.9869], ["Ge", 0.5186, 0.2202, 0.0006], ["Ge", 0.7394, 0.0194, 0.0008], ["Ge", 0.5308, 0.7525, 0.0039], ["Ge", 0.8054, 0.4519, 0.0096], ["O", 0.5851, 0.476, 0.935], ["O", 0.2425, 0.598, 0.5203], ["O", 0.4904, 0.2308, 0.8044], ["O", 0.5358, 0.378, 0.6789], ["O", 0.7313, 0.9422, 0.881], ["O", 0.5342, 0.9802, 0.8371], ["O", 0.3584, 0.0778, 0.7358], ["O", 0.4614, 0.2876, 0.959], ["O", 0.095, 0.9682, 0.9455], ["O", 0.2241, 0.6051, 0.6821], ["Zr", 0.074, 0.0925, 0.8812], ["Si", 0.8382, 0.9655, 0.9113], ["O", 0.4184, 0.6603, 0.6199], ["O", 0.6649, 0.159, 0.8627], ["Zr", 0.8765, 0.6804, 0.8771], ["O", 0.9827, 0.5498, 0.885], ["O", 0.5895, 0.1539, 0.5249], ["O", 0.1254, 0.416, 0.6504], ["Si", 0.5013, 0.7633, 0.6354], ["Si", 0.1552, 0.9214, 0.6936], ["Si", 0.9004, 0.9136, 0.7025], ["O", 0.0668, 0.4263, 0.8235], ["O", 0.1144, 0.5886, 0.9877], ["O", 0.6948, 0.514, 0.5799], ["O", 0.6696, 0.0878, 0.7835], ["O", 0.406, 0.3222, 0.8713], ["O", 0.6355, 0.4169, 0.8367], ["O", 0.2573, 0.0341, 0.6033], ["Zr", 0.6133, 0.4973, 0.7146], ["O", 0.1308, 0.8505, 0.7944], ["O", 0.3319, 0.2662, 0.6975], ["Si", 0.7075, 0.6927, 0.7934], ["Zr", 0.7357, 0.0967, 0.6732], ["O", 0.5464, 0.9468, 0.7472], ["O", 0.4046, 0.2402, 0.6274], ["Si", 0.4469, 0.9248, 0.936], ["O", 0.0796, 0.657, 0.8284], ["O", 0.2416, 0.3788, 0.9573], ["O", 0.9108, 0.9221, 0.4407], ["Zr", 0.0894, 0.047, 0.6218], ["O", 0.7812, 0.2736, 0.5417], ["O", 0.3825, 0.2211, 0.5487], ["O", 0.7218, 0.2284, 0.4665], ["O", 0.6377, 0.7378, 0.624], ["O", 0.191, 0.0638, 0.6852], ["O", 0.978, 0.7716, 0.9649], ["Si", 0.8231, 0.3223, 0.7423], ["Zr", 0.4552, 0.0556, 0.7901], ["O", 0.0103, 0.6766, 0.7552], ["O", 0.8505, 0.4186, 0.6267], ["Si", 0.6864, 0.9585, 0.7631], ["O", 0.7973, 0.5121, 0.9616], ["O", 0.5557, 0.3408, 0.5846], ["O", 0.33, 0.0027, 0.9467], ["O", 0.6862, 0.3651, 0.7508], ["O", 0.7047, 0.8354, 0.7863], ["O", 0.2655, 0.2835, 0.8083], ["O", 0.8895, 0.002, 0.6648], ["O", 0.2278, 0.7797, 0.4711], ["O", 0.9371, 0.8536, 0.9003], ["Zr", 0.3345, 0.6825, 0.7163], ["Si", 0.1268, 0.5589, 0.6506], ["O", 0.7383, 0.5666, 0.6786], ["O", 0.2179, 0.5312, 0.8756], ["O", 0.2686, 0.8136, 0.5745], ["Zr", 0.8934, 0.6196, 0.7169], ["O", 0.6326, 0.9546, 0.6731], ["O", 0.162, 0.7529, 0.9161], ["O", 0.3059, 0.9984, 0.8108], ["O", 0.4979, 0.8883, 0.9802], ["O", 0.5876, 0.6393, 0.8129], ["O", 0.7874, 0.7429, 0.4658], ["O", 0.4137, 0.098, 0.4801], ["O", 0.9143, 0.4228, 0.7251], ["O", 0.7285, 0.18, 0.6245], ["O", 0.8154, 0.6778, 0.8244], ["Zr", 0.4722, 0.9676, 0.6901], ["Si", 0.3422, 0.9316, 0.5858], ["Si", 0.4517, 0.1136, 0.527], ["O", 0.6392, 0.1288, 0.9852], ["O", 0.0262, 0.9511, 0.5801], ["Si", 0.7463, 0.6062, 0.4687], ["O", 0.6323, 0.6691, 0.9767], ["O", 0.8548, 0.514, 0.4596], ["O", 0.9925, 0.5818, 0.6682], ["Si", 0.1565, 0.2633, 0.9519], ["Zr", 0.9696, 0.3488, 0.6625], ["O", 0.0348, 0.9214, 0.7206], ["Zr", 0.3155, 0.6813, 0.8899], ["O", 0.3336, 0.4244, 0.5848], ["Zr", 0.6811, 0.2575, 0.8138], ["O", 0.1133, 0.8819, 0.6495], ["O", 0.534, 0.1472, 0.684], ["O", 0.2744, 0.8604, 0.7093], ["O", 0.6002, 0.0484, 0.4172], ["O", 0.4737, 0.5814, 0.7286], ["O", 0.7, 0.6008, 0.5132], ["O", 0.6401, 0.586, 0.4368], ["O", 0.4419, 0.8965, 0.6222], ["O", 0.0184, 0.2963, 0.9595], ["O", 0.9107, 0.0821, 0.9023], ["O", 0.1519, 0.9474, 0.8656], ["Si", 0.6143, 0.0269, 0.8729], ["Si", 0.4545, 0.263, 0.6717], ["O", 0.4125, 0.8911, 0.4313], ["O", 0.4218, 0.8034, 0.9144], ["Zr", 0.7747, 0.6259, 0.621], ["Si", 0.254, 0.161, 0.7164], ["Si", 0.3914, 0.3264, 0.8235], ["O", 0.0939, 0.1113, 0.4451], ["O", 0.7976, 0.9759, 0.7325], ["Si", 0.6798, 0.5758, 0.9432], ["O", 0.2999, 0.7813, 0.8427], ["O", 0.5368, 0.0144, 0.9137], ["Si", 0.6739, 0.2623, 0.5105], ["Si", 0.5338, 0.5215, 0.8337], ["O", 0.1857, 0.1619, 0.9859], ["O", 0.0618, 0.7372, 0.5264], ["O", 0.3443, 0.5688, 0.9473], ["O", 0.241, 0.6662, 0.7661], ["O", 0.7965, 0.9546, 0.9572], ["Zr", 0.728, 0.3273, 0.5943], ["Zr", 0.0955, 0.2792, 0.7945], ["O", 0.1451, 0.2173, 0.7404], ["O", 0.4762, 0.7803, 0.6838], ["O", 0.1728, 0.2113, 0.9083], ["O", 0.0467, 0.1545, 0.8287], ["O", 0.0119, 0.2031, 0.6362], ["Si", 0.1174, 0.7105, 0.7847], ["O", 0.8565, 0.274, 0.7866], ["O", 0.8611, 0.7804, 0.6959], ["O", 0.4638, 0.5622, 0.8744], ["Si", 0.4163, 0.31, 0.5855], ["O", 0.4245, 0.9916, 0.5505], ["Si", 0.6136, 0.5163, 0.5385], ["Si", 0.2246, 0.8939, 0.8281], ["Si", 0.1528, 0.6778, 0.4954], ["O", 0.4317, 0.4554, 0.807], ["O", 0.7358, 0.6177, 0.7535], ["Zr", 0.0672, 0.7796, 0.5832], ["Zr", 0.3305, 0.5949, 0.5723], ["Si", 0.0589, 0.8347, 0.9307], ["O", 0.0855, 0.603, 0.4601], ["O", 0.7322, 0.649, 0.9059], ["O", 0.4873, 0.5732, 0.5438], ["O", 0.8261, 0.2321, 0.7045], ["O", 0.1538, 0.6213, 0.6079], ["O", 0.9087, 0.7116, 0.6008], ["Si", 0.093, 0.5332, 0.8535], ["O", 0.6115, 0.3933, 0.5108], ["Zr", 0.4259, 0.4178, 0.92]]}, "structure_after_r2scan": {"lattice_angstrom": [[11.361, 0.0, 0.0], [0.0, 11.361, 0.0], [0.0, 0.0, 33.636]], "sites_fractional": [["Ge", 0.0005, 0.0066, 0.4145], ["Ge", 0.1879, 0.2241, 0.4441], ["Ge", 0.9728, 0.5285, 0.4255], ["Ge", 0.2806, 0.7832, 0.4224], ["Ge", 0.4261, 0.037, 0.4284], ["Ge", 0.6869, 0.1898, 0.4142], ["Ge", 0.4992, 0.4933, 0.4387], ["Ge", 0.8021, 0.8055, 0.422], ["Ge", 0.1094, 0.376, 0.3897], ["Ge", 0.3261, 0.1623, 0.3807], ["Ge", 0.1323, 0.8772, 0.3769], ["Ge", 0.3796, 0.6219, 0.3836], ["Ge", 0.596, 0.3746, 0.3812], ["Ge", 0.8673, 0.1295, 0.3759], ["Ge", 0.6355, 0.8954, 0.3849], ["Ge", 0.8691, 0.6441, 0.3757], ["Ge", 0.0015, 0.2592, 0.3396], ["Ge", 0.2525, 0.0052, 0.337], ["Ge", 0.0061, 0.7533, 0.3359], ["Ge", 0.2439, 0.4977, 0.3429], ["Ge", 0.4885, 0.2429, 0.3379], ["Ge", 0.7515, 0.0001, 0.3353], ["Ge", 0.5017, 0.7529, 0.3417], ["Ge", 0.7443, 0.4952, 0.3401], ["Ge", 0.125, 0.125, 0.2955], ["Ge", 0.375, 0.375, 0.2955], ["Ge", 0.125, 0.625, 0.2955], ["Ge", 0.375, 0.875, 0.2955], ["Ge", 0.625, 0.125, 0.2955], ["Ge", 0.875, 0.375, 0.2955], ["Ge", 0.625, 0.625, 0.2955], ["Ge", 0.875, 0.875, 0.2955], ["Ge", 0.0, 0.0, 0.2533], ["Ge", 0.25, 0.25, 0.2533], ["Ge", 0.0, 0.5, 0.2533], ["Ge", 0.25, 0.75, 0.2533], ["Ge", 0.5, 0.0, 0.2533], ["Ge", 0.75, 0.25, 0.2533], ["Ge", 0.5, 0.5, 0.2533], ["Ge", 0.75, 0.75, 0.2533], ["Ge", 0.125, 0.375, 0.2111], ["Ge", 0.375, 0.125, 0.2111], ["Ge", 0.125, 0.875, 0.2111], ["Ge", 0.375, 0.625, 0.2111], ["Ge", 0.625, 0.375, 0.2111], ["Ge", 0.875, 0.125, 0.2111], ["Ge", 0.625, 0.875, 0.2111], ["Ge", 0.875, 0.625, 0.2111], ["Ge", 0.0, 0.25, 0.1689], ["Ge", 0.25, 0.0, 0.1689], ["Ge", 0.0, 0.75, 0.1689], ["Ge", 0.25, 0.5, 0.1689], ["Ge", 0.5, 0.25, 0.1689], ["Ge", 0.75, 0.0, 0.1689], ["Ge", 0.5, 0.75, 0.1689], ["Ge", 0.75, 0.5, 0.1689], ["Ge", 0.125, 0.125, 0.1267], ["Ge", 0.375, 0.375, 0.1267], ["Ge", 0.125, 0.625, 0.1267], ["Ge", 0.375, 0.875, 0.1267], ["Ge", 0.625, 0.125, 0.1267], ["Ge", 0.875, 0.375, 0.1267], ["Ge", 0.625, 0.625, 0.1267], ["Ge", 0.875, 0.875, 0.1267], ["Ge", 0.0044, 0.9961, 0.0817], ["Ge", 0.252, 0.2455, 0.0837], ["Ge", 0.0096, 0.494, 0.0878], ["Ge", 0.2615, 0.7444, 0.0817], ["Ge", 0.5045, 0.9912, 0.0846], ["Ge", 0.7518, 0.2416, 0.0845], ["Ge", 0.5004, 0.4969, 0.082], ["Ge", 0.757, 0.7454, 0.0862], ["Ge", 0.1358, 0.3804, 0.0431], ["Ge", 0.3844, 0.1219, 0.0436], ["Ge", 0.1351, 0.8693, 0.0384], ["Ge", 0.3757, 0.6124, 0.0353], ["Ge", 0.6268, 0.3644, 0.0418], ["Ge", 0.8782, 0.1222, 0.0394], ["Ge", 0.637, 0.8694, 0.0446], ["Ge", 0.8768, 0.6097, 0.0477], ["Ge", 0.962, 0.2995, 0.0094], ["Ge", 0.1876, 0.9874, 0.976], ["Ge", 0.0258, 0.7015, 0.0076], ["Ge", 0.2361, 0.5, 0.9858], ["Ge", 0.5224, 0.2194, 0.9973], ["Ge", 0.7314, 0.0105, 0.9986], ["Ge", 0.5231, 0.7416, 0.002], ["Ge", 0.7998, 0.4478, 0.0079], ["O", 0.5648, 0.468, 0.933], ["O", 0.2196, 0.5837, 0.5131], ["O", 0.4617, 0.2037, 0.802], ["O", 0.501, 0.3525, 0.6738], ["O", 0.7046, 0.9173, 0.8778], ["O", 0.5068, 0.9541, 0.8332], ["O", 0.3272, 0.0514, 0.7318], ["O", 0.4515, 0.2721, 0.9562], ["O", 0.0717, 0.9489, 0.9403], ["O", 0.2011, 0.5746, 0.6755], ["Zr", 0.0486, 0.0727, 0.8793], ["Si", 0.8112, 0.9417, 0.9084], ["O", 0.3878, 0.6392, 0.6138], ["O", 0.6393, 0.1321, 0.8581], ["Zr", 0.8561, 0.6555, 0.8704], ["O", 0.9514, 0.5162, 0.8786], ["O", 0.5638, 0.1341, 0.5205], ["O", 0.0966, 0.39, 0.6423], ["Si", 0.4651, 0.7437, 0.6309], ["Si", 0.1204, 0.8911, 0.6885], ["Si", 0.8637, 0.8823, 0.6957], ["O", 0.0439, 0.409, 0.8145], ["O", 0.1061, 0.5865, 0.9847], ["O", 0.6676, 0.4965, 0.5779], ["O", 0.6384, 0.0607, 0.7781], ["O", 0.3813, 0.3001, 0.8697], ["O", 0.6049, 0.392, 0.8323], ["O", 0.2213, 0.0146, 0.5981], ["Zr", 0.5794, 0.4727, 0.7094], ["O", 0.0982, 0.8268, 0.7895], ["O", 0.2948, 0.236, 0.6905], ["Si", 0.6745, 0.6647, 0.7886], ["Zr", 0.7015, 0.0705, 0.6675], ["O", 0.5135, 0.9182, 0.7435], ["O", 0.3773, 0.2208, 0.6209], ["Si", 0.4227, 0.9048, 0.933], ["O", 0.0383, 0.637, 0.8244], ["O", 0.2286, 0.3582, 0.9554], ["O", 0.9036, 0.9113, 0.4406], ["Zr", 0.0541, 0.0222, 0.6176], ["O", 0.753, 0.2553, 0.5407], ["O", 0.3553, 0.2045, 0.5428], ["O", 0.7065, 0.21, 0.4649], ["O", 0.6018, 0.725, 0.6183], ["O", 0.1572, 0.0336, 0.6813], ["O", 0.9581, 0.7602, 0.9651], ["Si", 0.7862, 0.2948, 0.737], ["Zr", 0.426, 0.0289, 0.7866], ["O", 0.9692, 0.6569, 0.7507], ["O", 0.8242, 0.3871, 0.6241], ["Si", 0.6544, 0.9301, 0.7586], ["O", 0.7815, 0.4935, 0.9586], ["O", 0.5246, 0.3308, 0.5777], ["O", 0.3087, 0.9854, 0.9447], ["O", 0.6504, 0.3406, 0.745], ["O", 0.6718, 0.8073, 0.7822], ["O", 0.2392, 0.2502, 0.8073], ["O", 0.8537, 0.9736, 0.6587], ["O", 0.2207, 0.7799, 0.4702], ["O", 0.9088, 0.829, 0.898], ["Zr", 0.2994, 0.654, 0.7131], ["Si", 0.0999, 0.5325, 0.6444], ["O", 0.7037, 0.5417, 0.6724], ["O", 0.1877, 0.5129, 0.8692], ["O", 0.2392, 0.7951, 0.5689], ["Zr", 0.8604, 0.5921, 0.7114], ["O", 0.5986, 0.9284, 0.6693], ["O", 0.1293, 0.7303, 0.911], ["O", 0.2767, 0.9695, 0.806], ["O", 0.4789, 0.8698, 0.9761], ["O", 0.5535, 0.6119, 0.8072], ["O", 0.7791, 0.7313, 0.4664], ["O", 0.3882, 0.0755, 0.4771], ["O", 0.8768, 0.3959, 0.7193], ["O", 0.6838, 0.1542, 0.6191], ["O", 0.7819, 0.6464, 0.8195], ["Zr", 0.4396, 0.9419, 0.6869], ["Si", 0.3094, 0.9134, 0.5817], ["Si", 0.4261, 0.0943, 0.5238], ["O", 0.6328, 0.1197, 0.9815], ["O", 0.9907, 0.9276, 0.5757], ["Si", 0.7394, 0.594, 0.4684], ["O", 0.626, 0.6591, 0.9747], ["O", 0.8514, 0.5057, 0.459], ["O", 0.969, 0.5561, 0.6648], ["Si", 0.1421, 0.2436, 0.9507], ["Zr", 0.9442, 0.3235, 0.6593], ["O", 0.9977, 0.8893, 0.714], ["Zr", 0.2863, 0.659, 0.887], ["O", 0.3006, 0.4056, 0.5782], ["Zr", 0.6516, 0.2316, 0.81], ["O", 0.083, 0.8532, 0.6436], ["O", 0.4972, 0.1205, 0.6786], ["O", 0.2374, 0.8298, 0.7054], ["O", 0.5886, 0.0428, 0.4146], ["O", 0.4402, 0.5555, 0.725], ["O", 0.6828, 0.5772, 0.5111], ["O", 0.6366, 0.5763, 0.4347], ["O", 0.4044, 0.8765, 0.6191], ["O", 0.0054, 0.2805, 0.959], ["O", 0.8845, 0.0579, 0.8989], ["O", 0.119, 0.9268, 0.8602], ["Si", 0.5878, 0.0011, 0.869], ["Si", 0.42, 0.2371, 0.6663], ["O", 0.4045, 0.8827, 0.4244], ["O", 0.3894, 0.7861, 0.9107], ["Zr", 0.7391, 0.6171, 0.6175], ["Si", 0.2217, 0.1312, 0.7119], ["Si", 0.3644, 0.2987, 0.8221], ["O", 0.0806, 0.1055, 0.4445], ["O", 0.7637, 0.941, 0.727], ["Si", 0.6656, 0.5625, 0.9412], ["O", 0.265, 0.7545, 0.8385], ["O", 0.5104, 0.9937, 0.9096], ["Si", 0.65, 0.243, 0.5081], ["Si", 0.5024, 0.4951, 0.8295], ["O", 0.1712, 0.1407, 0.9847], ["O", 0.0394, 0.7253, 0.5207], ["O", 0.3212, 0.5497, 0.9431], ["O", 0.198, 0.6348, 0.7612], ["O", 0.7728, 0.9353, 0.9546], ["Zr", 0.6961, 0.3073, 0.5931], ["Zr", 0.0723, 0.2532, 0.7912], ["O", 0.1151, 0.1895, 0.7366], ["O", 0.441, 0.7545, 0.6792], ["O", 0.151, 0.188, 0.9073], ["O", 0.0136, 0.1395, 0.8279], ["O", 0.9777, 0.1748, 0.6337], ["Si", 0.078, 0.6876, 0.7801], ["O", 0.8198, 0.2485, 0.7813], ["O", 0.8256, 0.7493, 0.6859], ["O", 0.4364, 0.5388, 0.8705], ["Si", 0.3867, 0.2936, 0.5797], ["O", 0.3968, 0.9743, 0.5479], ["Si", 0.5895, 0.4949, 0.5357], ["Si", 0.1919, 0.8682, 0.8238], ["Si", 0.1365, 0.6752, 0.4903], ["O", 0.3989, 0.4274, 0.8038], ["O", 0.7023, 0.5931, 0.7478], ["Zr", 0.0373, 0.7585, 0.5789], ["Zr", 0.3035, 0.5753, 0.566], ["Si", 0.0307, 0.8137, 0.9277], ["O", 0.0778, 0.6169, 0.4498], ["O", 0.7166, 0.6322, 0.9028], ["O", 0.4629, 0.5542, 0.5379], ["O", 0.7884, 0.2016, 0.7002], ["O", 0.1246, 0.5987, 0.6021], ["O", 0.8795, 0.6896, 0.5955], ["Si", 0.063, 0.5101, 0.8475], ["O", 0.5897, 0.375, 0.5056], ["Zr", 0.4082, 0.4015, 0.9177]]}, "definitions": "The barrier for holes is the channel's valence edge less the insulator's, and that for electrons is the insulator's conduction edge less the channel's. By our own rule, the glass's valence edge passes over one filled level for every 20 anions, which in oxides usually puts it 0.2 to 0.7 eV under the highest, and with nitrogen can put it further. Its conduction edge passes over up to as many empty levels that are spread over fewer than ten atoms.", "run_times": ["r²SCAN and HSE06 on the channel's crystal in our DFT code (8 atoms): 44 s on 16 vCPUs (Intel Xeon).", "melt, quench and vibrations of the glass with PET-MAD, 6 runs (105 atoms): 914 to 1,838 s each on 4 vCPUs (AMD EPYC, Intel Xeon).", "r²SCAN relaxation of the glass in our DFT code, 6 runs (105 atoms): 167 to 313 s each on 16 vCPUs (AMD EPYC).", "levels of the glass in our DFT code, once with HSE06 and twice with dielectric-dependent PBE0, 6 runs (105 atoms): 193 to 270 s each on 16 vCPUs (AMD EPYC).", "melt and quench of the insulator on the channel with PET-MAD, 10 runs (239 atoms): 1,004 to 1,331 s each on 16 vCPUs (AMD EPYC).", "r²SCAN relaxation of the stack in our DFT code, 10 runs (239 atoms): 202 to 715 s each on 16 vCPUs (AMD EPYC, Intel Xeon)."]}